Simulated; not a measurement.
{"formula": "ZrPt", "space_group": "Pm-3m", "property": "Bader charges", "method": {"name": "r²SCAN, with Bader's analysis of the density", "program": "our DFT code", "known_error": "In our tests on over 100 crystals, our DFT code's and VASP's mean charges of an element differed by 0.01 e in the median, and by about 0.3 e at most, in perchlorates, where our DFT code's match a calculation with all the electrons."}, "notes": ["A Bader charge is not an oxidation state: in a salt it's usually smaller, and in an alloy it also counts how the atoms share the space.", "Our own script averages the atoms' charges, and gives any maximum of the density on a bond between two like atoms of a non-metal or metalloid to those atoms.", "Electrons between the atoms, as in an electride, count as an atom's unless the density has a maximum there.", "The values leave out spin–orbit coupling.", "The remaining notes are on the crystal's structure and ground state.", "A real form can lie above another if it is made at high pressure or temperature. DFT can also misrank two forms, as r²SCAN puts rutile above anatase, and hcp Co above bcc."], "values": {"mean_charges_e": {"Zr": 1.73, "Pt": -1.73}, "mean_basin_volumes_Å3": {"Zr": 13.3, "Pt": 24.0}}, "structure": {"cell": {"a": 3.342}, "sites": [["Zr", "1a", 0, 0, 0], ["Pt", "1b", 0.5, 0.5, 0.5]], "relaxed_in": "r²SCAN", "starting_structure": "a calculated one from the Materials Project"}, "ground_state": {"method": "r²SCAN", "program": "our DFT code", "energy_above_hull_meV_per_atom": 231, "magnetic_order": "none"}, "notes_on_the_results": {"notes": ["The remaining notes are on the crystal's structure and ground state.", "The crystal lies 231 meV per atom above another structure of this formula, one from the Materials Project in space group Cmcm."]}, "run_times": {"this_property": ["Our DFT code, r²SCAN single point with Bader charges (2 atoms, 5,488 k-points): 6 s on 4 vCPUs (AMD EPYC)."]}}